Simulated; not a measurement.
{"formula": "SrAu2In", "space_group": "P6_3/mmc", "property": "electric field gradients and quadrupole couplings", "method": {"name": "r²SCAN", "program": "dft", "known_error": "These runs use's own PAW data, which differ from the ground state's."}, "notes": ["The gradients are for atoms at rest. Vzz is the tensor's principal value of largest size. A coupling is the size of eQVzz/h, for the isotope's tabulated quadrupole moment Q (Stone, IAEA, INDC(NDS)-0833, 2021).", "Spin–orbit coupling is left out, which can move the gradients at and beside Au and In. In our tests it moved some heavy elements' by next to nothing, and Bi's in Bi₂Se₃ by over half."], "caution": "Some of these results are doubtful; see the notes after them.", "values": {"sites": {"Sr": {"Vzz_1e21_V_per_m2": -2.67, "asymmetry": 0.0, "isotope": "87Sr", "quadrupole_coupling_size_MHz": 19.7, "highest_NQR_line_MHz": 3.28}, "Au": {"Vzz_1e21_V_per_m2": 15.6, "asymmetry": 0.0, "Vzz_axis": "along c", "isotope": "197Au", "quadrupole_coupling_size_MHz": 206, "highest_NQR_line_MHz": 103}, "In": {"Vzz_1e21_V_per_m2": 14.7, "asymmetry": 0.0, "isotope": "115In", "quadrupole_coupling_size_MHz": 275, "highest_NQR_line_MHz": 45.8}}}, "structure": {"cell": {"a": 4.772, "c": 10.056}, "sites": [["Sr", "2c", "1/3", "2/3", 0.25], ["Au", "4f", "1/3", "2/3", 0.5721], ["In", "2a", 0, 0, 0]], "relaxed_in": "r²SCAN", "starting_structure": "a calculated one from the Alexandria database"}, "ground_state": {"method": "r²SCAN", "program": "dft", "energy_above_hull_meV_per_atom": 57, "magnetic_order": "none"}, "notes_on_the_results": {"notes": ["By Löwdin's projections in the DFT code, Au's d orbitals hold 9.68 electrons, and dxy + dx²−y² − (dxz + dyz)/2 − dz² is −0.04, with z along the axis of Vzz. These counts move charge from anions to cations, so they compare only between sites with like neighbours, and to about 0.03 electron. A positive imbalance makes Vzz more positive, but uneven p orbitals, which aren't counted, often outweigh it.", "The gradient at Au is less sure than the known error says. Those of linear gold(I) were 11 to 38% too small, and those of square-planar gold(III) up to 1.9 mm/s off, most of all where the measured one is near zero.", "At Sr and In, a coarser mesh of k-points may change the gradient by up to a quarter, or by 0.04 × 10²¹ V/m² where it is small."]}, "run_times": {"this_property": ["r²SCAN single point with electric field gradients (8 atoms, 2,312 k-points): 23 s on 4 vCPUs (AMD EPYC).", "r²SCAN single point with electric field gradients on a coarser k-mesh as a check (8 atoms, 1,183 k-points): 49 s on 4 vCPUs (Intel Xeon).", "r²SCAN single point (8 atoms, 605 k-points): 18 s on 4 vCPUs (AMD EPYC).", "Together these used 6.0 vCPU-minutes."]}}